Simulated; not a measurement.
{"formula": "Zr3NiPt2ZnAl2", "space_group": "Amm2", "property": "relaxed structure and formation energy", "method": {"name": "r²SCAN", "program": "dft", "known_error": "On alloys and other crystals with few anions or none in our tests, it missed measured formation enthalpies by 0.05 eV per atom and volumes by 1.5% on average. Its competing phases and elements may have used any of our builds. Put on one zero, their energies agreed within 0.13 meV per atom in nine of ten, but about one magnetic run in fifty ended in another state."}, "notes": ["A learned potential took the relaxation's first steps, and DFT finished it. No distortion of lower symmetry was looked for, except any that an order of spins or orbitals brings, so the crystal may be unstable against one.", "The values with spin–orbit coupling rest on a further run, with no atom moved. All the others leave it out.", "The hull is built from a list of measured and predicted phases of these elements, in the same method. Most of those were relaxed by a learned potential and then loosely by DFT, which in a few left the potential's cell as it was.", "In our tests the cohesive energies of 22 transition metals missed by 0.4 eV per atom on average, and a compound carries its elements' errors in proportion.", "The states at the Fermi level are averaged over about 0.1 eV.", "A label such as Zr1 counts that element's sites, in the structure's order.", "Our list of phases has no other structure of this formula, so none was compared."], "values": {"formation_energy_eV_per_atom": -0.912, "energy_above_hull_meV_per_atom": 0, "cohesive_energy_eV_per_atom": 5.55, "band_gap_eV": 0.0, "states_at_fermi_level_per_eV_per_atom": 0.54, "unenhanced_sommerfeld_coefficient_mJ_per_K2_per_mol_of_atoms": 1.27, "density_g_per_cm3": 9.14, "volume_Å3_per_atom": 16.99, "magnetic_order": "none", "formation_energy_with_spin_orbit_eV_per_atom": -0.915, "band_gap_with_spin_orbit_eV": 0.0, "states_at_fermi_level_with_spin_orbit_per_eV_per_atom": 0.54, "dimensions_of_bonding": 3, "is_polar": true, "nearest_neighbours_Å": {"Ni–Al": 2.45, "Ni–Zn": 2.53, "Pt–Al": 2.71, "Zr–Pt": 2.79}, "neighbours": {"Zr1": "4 Pt at 2.79 Å, 1 Ni at 2.86 Å, 2 Zn at 3.02 Å, 4 Al at 3.05 Å and 6 Zr (2 at 3.52, 2 at 3.68 and 2 at 3.79 Å)", "Zr2": "4 Pt (2 at 2.79 and 2 at 2.80 Å), 1 Ni at 2.81 Å, 2 Zn at 2.99 Å, 4 Al (2 at 3.05 and 2 at 3.10 Å) and 6 Zr at 3.52 to 3.80 Å", "Ni": "4 Al at 2.45 Å, 2 Zn at 2.53 Å and 3 Zr (2 at 2.81 and 1 at 2.86 Å)", "Pt": "2 Al at 2.71 and 2.72 Å, 1 Zn at 2.75 Å and 6 Zr (4 at 2.79 and 2 at 2.80 Å)", "Zn": "2 Ni at 2.53 Å, 2 Pt at 2.75 Å, 6 Zr (4 at 2.99 and 2 at 3.02 Å) and 2 Al at 3.05 Å", "Al": "2 Ni at 2.45 Å (92° apart), 2 Pt at 2.71 and 2.72 Å, 1 Al at 2.96 Å, 1 Zn at 3.05 Å and 6 Zr (4 at 3.05 and 2 at 3.10 Å)"}, "shortest_distances_of_other_pairs_Å": {"Ni–Ni": 3.52, "Pt–Pt": 3.52, "Zn–Zn": 3.52}, "lowest_mixture_of_other_formulas": [{"formula": "Zr3Pt3ZnAl2", "space_group": "Amm2", "share_of_atoms": 0.667, "formation_energy_eV_per_atom": -1.068, "structure_is_from": "OQMD"}, {"formula": "ZrNiAl", "space_group": "P-62m", "share_of_atoms": 0.222, "formation_energy_eV_per_atom": -0.677, "structure_is_from": "the Materials Project"}, {"formula": "ZrNiZn", "space_group": "P-62m", "share_of_atoms": 0.111, "formation_energy_eV_per_atom": -0.448, "structure_is_from": "OQMD"}], "energy_above_that_mixture_meV_per_atom": 0}, "structure": {"cell": {"a": 3.517, "b": 12.203, "c": 7.127}, "sites": [["Zr", "2a", 0, 0, 0], ["Zr", "4d", 0, 0.1959, 0.3925], ["Ni", "2a", 0, 0, 0.5992], ["Pt", "4e", 0.5, 0.1699, 0.0902], ["Zn", "2b", 0.5, 0, 0.3439], ["Al", "4e", 0.5, 0.1211, 0.718]], "relaxed_in": "r²SCAN", "before_relaxation": {"source": "a calculated one from the Open Quantum Materials Database", "space_group": "Amm2", "cell": {"a": 3.544, "b": 12.281, "c": 7.154}, "sites": [["Zr", "2a", 0, 0, 0], ["Zr", "4d", 0, 0.1957, 0.3944], ["Ni", "2a", 0, 0, 0.6016], ["Pt", "4e", 0.5, 0.17, 0.0915], ["Zn", "2b", 0.5, 0, 0.3446], ["Al", "4e", 0.5, 0.1221, 0.7202]]}}, "notes_on_the_results": {"notes": ["The formation energy is relative to ω-Zr (lower in r²SCAN than its usual form), ferromagnetic fcc Ni, fcc Pt, hcp Zn and fcc Al.", "No lower state came from starting with parallel spins."]}, "run_times": {"relaxation_and_ground_state": ["The learned potential PET-OMat, first guess at the structure, which DFT may not use (9 atoms): 12 s on 4 vCPUs (AMD EPYC).", "r²SCAN single point, 5 runs (9 atoms): from 15 s (224 k-points, light settings) to 30 s (576 k-points) on 4 vCPUs (AMD EPYC), summing to 2.0 min.", "r²SCAN relaxation (9 atoms, 256 k-points, 6 steps): 13 s on 16 vCPUs (AMD EPYC).", "r²SCAN single point with band energies (9 atoms, 324 k-points, bands at 228 k-points): 15 s on 16 vCPUs (AMD EPYC).", "r²SCAN single point with density of states (9 atoms, 128 k-points, 1,024-point k-mesh for the density of states): 13 s on 16 vCPUs (AMD EPYC).", "r²SCAN+SOC single point with density of states (9 atoms, 128 k-points, 1,024-point k-mesh for the density of states): 42 s on 16 vCPUs (AMD EPYC).", "Together these used 31 vCPU-minutes."]}}